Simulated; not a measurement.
{"property": "core-level binding energies and their shifts (XPS)", "surface": "bare α-Al₂O₃(0001)", "species": "What this step leaves on the surface.", "step": "Dissociative adsorption, on bare α-Al₂O₃(0001): SiMe₃Cl dissociates at its bond to Cl", "equation": "SiMe₃Cl → SiMe₃* + Cl*", "notation": "A star marks what is bound to the surface. Me is methyl.", "molecules": ["SiMe₃Cl, chlorotrimethylsilane"], "structure_from": "r²SCAN+rVV10 in our DFT code relaxed it, after a search with a learned potential. In that functional the step's energy is -2.12 eV, where a negative one is downhill. That doesn't show that the step occurs, and the product may have lower forms.", "series": ["Core levels after a step on several surfaces: SiMe₃Cl dissociates at its bond to Cl, changing the surface", "Core levels after a step on bare α-Al₂O₃(0001): SiMe₃L dissociates at its bond to L, changing the ligand L", "Core levels after a step on bare α-Al₂O₃(0001): a precursor of Si dissociates at its bond to Cl, changing the rest of the precursor"], "slab": "The slab was cut from the bulk crystal, with 4 Al–O₃–Al layers, of which the lowest is held. Its back is bare and relaxed. Here its cell has 56 Al, 84 O, Si, 3 C, 9 H and Cl in all, on 1.37 nm², which makes 0.73 of the added species per nm².", "definition": "A binding energy is the energy that takes one electron out of that atom's core shell, with the other electrons relaxed and the nuclei held, as in the main line of an X-ray photoelectron spectrum (XPS). It counts from the clean face's vacuum level, with the substrate's own lines held where they are on the clean face, as spectra are aligned in practice. A measured spectrum counts from the sample's Fermi level, and so lies several eV lower, so it's the distances between the lines here, the substrate's included, that compare with one. A shift is this line less the other, so that a positive one is a higher binding energy. Its initial-state part is the change in the depth of the shell's Kohn–Sham level without a hole, and its final-state part is the rest, which is negative where the hole is better screened. Satellites, multiplets and vibrations are left out.", "method": "Plane-wave PAW DFT in VASP 6.6.1, in r²SCAN, HSE06 and PBEsol, all on that one structure, with a cutoff of 450 eV, real-space projectors, Gaussian smearing of 0.05 eV, the Γ point, and the Coulomb kernel cut off across the vacuum. The PAW files are Al_GW, O, Si_GW, C, H and Cl_GW. Each energy is the difference of two self-consistent total energies, with and without the hole (ΔSCF). The hole is spherical and has no spin, and the rest of the core is frozen. The runs have no spin. The electron leaves the slab. Our own classical correction turns the thin slab, with a hole in every cell, into a thick solid with one hole. It treats the hole as a charge in a layered dielectric (after Komsa and Pasquarello, Phys. Rev. Lett. 110, 095505, 2013), whose permittivity is the slab's own answer to a field in r²SCAN. With a hole the bands' fillings are held, with few or no empty bands, so VASP's warnings of too few bands and of their order are expected. The energy is minimised until a step gains under 3 meV, or for at most 16 steps (twice, if those still gain over 30), in PBEsol from the ground state's orbitals, and then in each other functional from the last one's. That aims at the state which grows out of the ground state, though where the hole pulls an empty level down, electrons can drift into it. Charges are Bader's, from critic2, and count the hole's own. They're only a rough guide to a shift, since a hole makes its atom's basin swell, and the border between two atoms of one element moves easily. So a species' gain of Bader electrons overstates what the hole draws from the slab, most of all where its atom is bonded to the surface. A bond here is a distance within about 0.4 Å of the sum of two covalent radii. For H that is 0.3 Å, so a line's fragment may be named without an H that bridges to the surface.", "scale": "The calculation gives only differences, so each functional is made to match one measured line of each element, which no shift depends on: Si 2p3/2 at 107.1 eV in SiH4 gas (our estimate from the 107.3 eV that Ozaki et al., 2016 give for Si 2p, which we take for the doublet's centre); Cl 2p3/2 at 207.39 eV in HCl gas (as given by Beach, 1985); C 1s at 290.84 eV in CH4 gas (as given by Wang and Chong, 2025); O 1s at 539.9 eV in H2O gas (as given by Ozaki et al., 2016); Al 2p3/2 at 72.7 eV from the Fermi level in aluminium (as given by Preobrajenski et al., 2021), with HSE06 made to match r²SCAN on AlCl3 gas instead. ", "known_errors": "Our lab check was on OH, water and small molecules on oxides, half of them on TiO₂. r²SCAN missed 14 measured shifts between two lines of one element in one sample by 0.30 eV on average, or 11% of their mean size (HSE06 by 0.31 eV and PBEsol by 0.29 eV), and by 1.1 at most, and had the right sign in 14 of the 14 of 0.2 eV or more. It missed 4 distances between lines of unlike elements by 0.34 eV on average, or 0.16% (HSE06 by 0.26 eV and PBEsol by 0.53 eV), and by 0.5 at most. That met our own marks. It had no case like this one, with such a species on this sort of substrate, so these values' errors may be larger. The scale of Al is set in a metallic crystal, and carries over to other materials less well. On such scales r²SCAN's binding energies of gases were off from measurements by -0.1 to +0.1 eV for Sn, -1.2 to -0.3 eV for Ti, -1.1 to -0.3 eV for Cr, +0.3 to +0.4 eV for Fe and +0.2 to +0.9 eV for Co (at most 0.3%), and no other element was tested. A distance between such a line and another element's has that error too, and shifts between like compounds should be surer. On the molecules by which we chose the PAW files, r²SCAN's shifts differed on average from those of all-electron PySCF, whose whole core relaxes, by 0.18 eV for Si (7%; 6 molecules; 0.11 eV in the final-state part alone), 0.09 eV for Cl (3%; 7 molecules; 0.03 eV in the final-state part alone), 0.05 eV for C (1%; 10 molecules; 0.03 eV in the final-state part alone), 0.03 eV for O (2%; 8 molecules; 0.05 eV in the final-state part alone) and 0.15 eV for Al (6%; 6 molecules; 0.09 eV in the final-state part alone). In tests on a few insulators and semiconductors, a line moved by 0.03 eV on average and 0.16 at most with the holes twice as far apart, at the same coverage (21 holes, in PBEsol); by 0.03 eV on average and 0.10 at most with a thicker slab (9 holes, in PBEsol); by 0.01 eV on average and 0.08 at most with a finer k-mesh (15 holes, in PBEsol); by 0.03 eV on average and 0.13 at most with a cutoff of 600 eV and exact projectors (9 holes, in r²SCAN). Between our thin slabs of one compound, the distance of the substrate's own lines from each other varies by up to about 0.4 eV (0.7 in SrTiO₃). No shift of a surface species from a free molecule was checked against measurements, and such a one also has the error of the face's vacuum level. The lines are for this coverage, and include the field of the species in the other cells. In three PBEsol tests outside metals, a quarter of the coverage moved a line by 0.14 to 0.37 eV, or 14 to 27% of the species' change to the vacuum level. A line also depends on its structure: bonds 0.02 Å shorter moved one molecule's Hf 4f by 0.22 eV.", "doubts_on_the_structure": ["Each line's atom is described by its bonds in the structure that was used."], "substrate": {"about": "Its own lines are of a hole on one atom near the clean slab's middle, which is only 3 Å under its outermost atoms, moved by their initial-state shifts to the mean of that element's atoms there.", "binding_energy_eV": {"Al 2p3/2": {"r²SCAN": 78.69, "HSE06": 78.57, "PBEsol": 78.47}, "O 1s": {"r²SCAN": 535.34, "HSE06": 535.24, "PBEsol": 535.46}}, "electronic_permittivity_in_the_slab's_middle_in_r²SCAN": 3.2, "change_of_the_vacuum_level_from_the_clean_face's_in_r²SCAN_eV": 0.47}, "lines": [{"line": "Si 2p3/2", "atom": "Si1", "which_is": "Si in C3H9Si, bonded to 3 C, and to O of the surface", "atoms_like_it_with_itself": 1, "bond_lengths_ang": {"C": [1.85, 1.86, 1.9], "surface O": [1.72]}, "height_over_the_clean_face's_outermost_heavy_atom_ang": 1.8, "binding_energy_eV": {"r²SCAN": 105.92, "HSE06": 105.92, "PBEsol": 105.9}, "shifts": [{"from": "free SiMe3Cl's Si bonded to 3 C and Cl", "eV": {"r²SCAN": -0.99, "HSE06": -1.03, "PBEsol": -1.0}, "initial-state_part_in_r²SCAN_eV": -0.13, "final-state_part_in_r²SCAN_eV": -0.86}], "in_r²SCAN": {"bader_charge_without_and_with_the_hole_e": [2.88, 2.11], "species'_gain_of_bader_electrons_with_the_hole": 0.25, "correction_for_the_hole's_images_already_included_eV": 2.47}}, {"line": "Cl 2p3/2", "atom": "Cl2", "which_is": "Cl, bonded to Al of the surface", "atoms_like_it_with_itself": 1, "bond_lengths_ang": {"surface Al": [2.15]}, "height_over_the_clean_face's_outermost_heavy_atom_ang": 2.6, "binding_energy_eV": {"r²SCAN": 203.03, "HSE06": 202.99, "PBEsol": 203.11}, "shifts": [{"from": "free SiMe3Cl's Cl bonded to Si", "eV": {"r²SCAN": -2.29, "HSE06": -2.31, "PBEsol": -2.21}, "initial-state_part_in_r²SCAN_eV": -1.51, "final-state_part_in_r²SCAN_eV": -0.78}], "in_r²SCAN": {"bader_charge_without_and_with_the_hole_e": [-0.84, 0.02], "species'_gain_of_bader_electrons_with_the_hole": 0.13, "correction_for_the_hole's_images_already_included_eV": 2.51}}, {"line": "C 1s", "atom": "C3", "which_is": "C in C3H9Si, bonded to 3 H and Si", "atoms_like_it_with_itself": 2, "bond_lengths_ang": {"H": [1.09, 1.09, 1.09], "Si": [1.85]}, "height_over_the_clean_face's_outermost_heavy_atom_ang": 2.5, "binding_energy_eV": {"r²SCAN": 288.36, "HSE06": 288.35, "PBEsol": 288.44}, "shifts": [{"from": "free SiMe3Cl's C bonded to 3 H and Si", "eV": {"r²SCAN": -1.79, "HSE06": -1.81, "PBEsol": -1.76}, "initial-state_part_in_r²SCAN_eV": -0.82, "final-state_part_in_r²SCAN_eV": -0.97}], "in_r²SCAN": {"bader_charge_without_and_with_the_hole_e": [-0.81, -1.45], "species'_gain_of_bader_electrons_with_the_hole": 0.1, "range_of_the_like_atoms'_initial-state_shifts_from_this_one_eV": [0.0, 0.37], "correction_for_the_hole's_images_already_included_eV": 2.52}}, {"line": "C 1s", "atom": "C4", "which_is": "C in C3H9Si, bonded to 3 H and Si", "atoms_like_it_with_itself": 1, "bond_lengths_ang": {"H": [1.09, 1.1, 1.11], "Si": [1.9]}, "height_over_the_clean_face's_outermost_heavy_atom_ang": 2.4, "binding_energy_eV": {"r²SCAN": 289.51, "HSE06": 289.53, "PBEsol": 289.54}, "shifts": [{"from": "free SiMe3Cl's C bonded to 3 H and Si", "eV": {"r²SCAN": -0.64, "HSE06": -0.64, "PBEsol": -0.65}, "initial-state_part_in_r²SCAN_eV": 0.49, "final-state_part_in_r²SCAN_eV": -1.13}], "in_r²SCAN": {"bader_charge_without_and_with_the_hole_e": [-0.76, -1.42], "species'_gain_of_bader_electrons_with_the_hole": 0.12, "correction_for_the_hole's_images_already_included_eV": 2.49}}, {"line": "O 1s", "atom": "O5", "which_is": "surface O bonded to 3 Al, and to Si of the species", "atoms_like_it_with_itself": 1, "bond_lengths_ang": {"Al": [1.84, 1.91, 2.25], "species Si": [1.72]}, "height_over_the_clean_face's_outermost_heavy_atom_ang": 0.1, "binding_energy_eV": {"r²SCAN": 536.83, "HSE06": 536.74, "PBEsol": 536.89}, "shifts": [{"from": "the substrate's own line", "eV": {"r²SCAN": 1.49, "HSE06": 1.5, "PBEsol": 1.42}, "initial-state_part_in_r²SCAN_eV": 1.34, "final-state_part_in_r²SCAN_eV": 0.15}], "in_r²SCAN": {"bader_charge_without_and_with_the_hole_e": [-1.68, -0.98], "correction_for_the_hole's_images_already_included_eV": 2.27}}, {"line": "Al 2p3/2", "atom": "Al6", "which_is": "surface Al bonded to 3 O, and to Cl of the species", "atoms_like_it_with_itself": 1, "bond_lengths_ang": {"O": [1.75, 1.75, 1.77], "species Cl": [2.15]}, "height_over_the_clean_face's_outermost_heavy_atom_ang": 0.5, "binding_energy_eV": {"r²SCAN": 77.9, "HSE06": 77.82, "PBEsol": 77.8}, "shifts": [{"from": "the substrate's own line", "eV": {"r²SCAN": -0.8, "HSE06": -0.75, "PBEsol": -0.67}, "initial-state_part_in_r²SCAN_eV": -1.1, "final-state_part_in_r²SCAN_eV": 0.3}], "in_r²SCAN": {"bader_charge_without_and_with_the_hole_e": [2.47, 2.9], "correction_for_the_hole's_images_already_included_eV": 2.3}}, {"line": "O 1s", "atom": "O7", "which_is": "surface O bonded to 5 Al", "atoms_like_it_with_itself": 3, "bond_lengths_ang": {"Al": [1.87, 1.89, 2.02, 2.11, 2.22]}, "height_over_the_clean_face's_outermost_heavy_atom_ang": -2.1, "binding_energy_eV": {"r²SCAN": 535.86, "HSE06": 535.75, "PBEsol": 535.96}, "shifts": [{"from": "the substrate's own line", "eV": {"r²SCAN": 0.52, "HSE06": 0.52, "PBEsol": 0.5}, "initial-state_part_in_r²SCAN_eV": 0.58, "final-state_part_in_r²SCAN_eV": -0.06}], "in_r²SCAN": {"bader_charge_without_and_with_the_hole_e": [-1.7, -0.99], "range_of_the_like_atoms'_initial-state_shifts_from_this_one_eV": [-0.2, 0.07], "correction_for_the_hole's_images_already_included_eV": 2.11}}, {"line": "Al 2p3/2", "atom": "Al8", "which_is": "surface Al bonded to 6 O", "atoms_like_it_with_itself": 1, "bond_lengths_ang": {"O": [1.73, 1.74, 1.84, 2.11, 2.11, 2.14]}, "height_over_the_clean_face's_outermost_heavy_atom_ang": -0.7, "binding_energy_eV": {"r²SCAN": 78.72, "HSE06": 78.62, "PBEsol": 78.52}, "shifts": [{"from": "the substrate's own line", "eV": {"r²SCAN": 0.03, "HSE06": 0.05, "PBEsol": 0.04}, "initial-state_part_in_r²SCAN_eV": -0.08, "final-state_part_in_r²SCAN_eV": 0.11}], "in_r²SCAN": {"bader_charge_without_and_with_the_hole_e": [2.49, 2.92], "correction_for_the_hole's_images_already_included_eV": 2.17}}], "agreement_of_the_functionals": {"shifts_whose_sign_they_agree_on": 7, "shifts_whose_sign_they_disagree_on": 0, "other_shifts_within_0.1_eV_of_zero_in_one_or_more": 1, "their_mean_span": "0.06 eV, or 5% of the shifts' mean size"}, "clean_face's_top_atoms'_binding_energies_in_r²SCAN_eV": ["Al bonded to 3 O, 0.0 Å deep: 79.04", "O bonded to 3 Al, 0.1 Å deep: 535.48", "Al bonded to 6 O, 1.0 Å deep: 78.19", "Al bonded to 6 O, 1.3 Å deep: 78.65"], "structure": {"about": "In Å, with z along the outward normal. The atoms with lines are numbered, and the rest of the species and the slab's nearest atoms follow.", "cell_ang": [[12.576, 0.0, 0.0], [-6.288, 10.891, 0.0], [0.0, 0.0, 21.0]], "atoms": ["Si1 0.00 0.00 0.00", "Cl2 3.97 1.46 0.82", "C3 1.33 -1.04 0.73", "C4 0.18 1.79 0.60", "O5 0.03 -0.14 -1.72", "Al6 3.99 1.40 -1.33", "O7 1.54 -0.75 -3.95", "Al8 0.40 -1.77 -2.50", "H 0.09 1.72 1.69", "H 1.14 2.26 0.39", "H -0.68 2.46 0.38", "H 1.32 -0.90 1.82", "H 1.15 -2.10 0.52", "H 2.32 -0.78 0.37", "C -1.63 -0.55 0.71", "H -2.43 0.18 0.54", "H -1.93 -1.52 0.32", "H -1.49 -0.64 1.80", "O 1.96 -2.31 -1.99", "O -0.90 -2.79 -1.97", "O 5.50 0.80 -2.00", "O 3.72 2.98 -2.01", "O 2.70 0.38 -1.99", "Al 0.40 -1.72 -5.08", "Al 1.39 0.95 -3.15", "Al -1.45 0.37 -2.81", "Al 3.10 -1.18 -2.75", "Al -0.49 2.93 -1.62", "O -1.01 -1.14 -3.95", "O 0.62 -3.26 -4.03", "Al 3.16 -1.23 -5.39", "O 1.05 2.35 -2.03", "O -2.57 -0.75 -1.99", "O -1.79 1.88 -1.94", "O 3.38 -2.65 -4.11", "O 4.17 -0.26 -4.12", "O 1.81 -2.19 -6.27", "O -0.28 1.29 -4.07", "Al -0.52 -4.35 -2.76", "O 0.11 -0.28 -6.28", "Al 2.23 -3.80 -3.05", "Al -2.32 -2.29 -3.04"]}, "run_times": ["the ground state of a slab in VASP, in PBEsol and then r²SCAN and then HSE06, with its answer to a field (154 atoms): 1,878 s on 16 vCPUs (Intel Xeon).", "a core hole of a slab in VASP, in PBEsol and then r²SCAN and then HSE06, 8 runs (154 atoms): 845 to 1,470 s each on 16 vCPUs (AMD EPYC, Intel Xeon)."]}